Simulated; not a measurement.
{"series": "elimination from an adsorbed fragment, as the site's atoms change (reaction: PH₂* + H* → PH* + H₂(g); crystal: Si; face: (001)-2×1; cover of the other sites: H; site: neighbouring atoms of two dimers in one row)", "what_changes": "the site's atoms", "about": "These values are gathered from the members' own records, and the series may have further members that aren't given here. A pair of members is compared in the methods that have both. The methods disagree on it if two put it in opposite orders, each by more than any stated margin, and it's otherwise too close to tell if one is within that margin. Signs are counted likewise. A percentage is null where the mean size is within the margin. Agreement between methods doesn't show that they're right.", "quantities": [{"quantity": "the barrier from the lowest earlier minimum on the surface to the saddle, in eV", "methods_and_checks": ["Plane-wave PAW DFT on slabs in the DFT code, with no zero-point terms. A learned potential proposed the structures, r²SCAN+rVV10 converged them, and any other method is a single point on those. This sort of step hasn't been checked against measurements. Where 17 of our saddles' energies from the gas were set against experiments, mostly for small molecules on silicon and metals, r²SCAN+rVV10 was off by 0.38 eV on average (70% of their mean size), and too low in 16. On the same structures the error was 0.30 eV (55%) in rev-vdW-DF2, 0.28 eV (51%) in RPBE. RPBE has no dispersion term, so can put a state that dispersion binds, as it does a large adsorbed molecule, far too high. The methods' agreement is therefore also counted without it. A value “on a cluster” is a hybrid's on the slab, corrected to the named method on a cluster that is cut from it, and so isn't independent of that hybrid's."], "members": [{"member": "at neighbouring atoms of two dimers in one row (Ge–PH₂ and Ge–H)", "note": "Its own record lists a doubt.", "r²SCAN+rVV10": 2.11, "HSE06-D3(BJ)": 2.17, "rev-vdW-DF2": 1.99, "RPBE": 1.98}, {"member": "at neighbouring atoms of two dimers in one row (Si–PH₂ and Si–H)", "r²SCAN+rVV10": 2.38, "HSE06-D3(BJ)": 2.42, "rev-vdW-DF2": 2.3, "RPBE": 2.28}], "agreement": {"margin": 0.03, "all methods but RPBE": {"on_each_member's_sign": {"agree": 2, "disagree": 0}, "on_each_pair's_order": {"agree": 1, "disagree": 0}}, "all methods": {"on_each_member's_sign": {"agree": 2, "disagree": 0}, "on_each_pair's_order": {"agree": 1, "disagree": 0}}, "HSE06-D3(BJ) against r²SCAN+rVV10": {"on_each_member's_sign": {"agree": 2, "disagree": 0}, "on_each_pair's_order": {"agree": 1, "disagree": 0}, "mean_difference": 0.05, "mean_absolute_difference_as_percent_of_the_mean_size": 2.2, "mean_absolute_difference_in_changes_between_members_as_percent_of_their_mean_size": 7.4}, "rev-vdW-DF2 against r²SCAN+rVV10": {"on_each_member's_sign": {"agree": 2, "disagree": 0}, "on_each_pair's_order": {"agree": 1, "disagree": 0}, "mean_difference": -0.1, "mean_absolute_difference_as_percent_of_the_mean_size": 4.5, "mean_absolute_difference_in_changes_between_members_as_percent_of_their_mean_size": 14.8}, "RPBE against r²SCAN+rVV10": {"on_each_member's_sign": {"agree": 2, "disagree": 0}, "on_each_pair's_order": {"agree": 1, "disagree": 0}, "mean_difference": -0.115, "mean_absolute_difference_as_percent_of_the_mean_size": 5.1, "mean_absolute_difference_in_changes_between_members_as_percent_of_their_mean_size": 11.1}}}, {"quantity": "the largest rise on the whole way from the reactants to the products, any desorption included, in eV", "methods_and_checks": ["Plane-wave PAW DFT on slabs in the DFT code, with no zero-point terms. A learned potential proposed the structures, r²SCAN+rVV10 converged them, and any other method is a single point on those. This sort of step hasn't been checked against measurements. Where 17 of our saddles' energies from the gas were set against experiments, mostly for small molecules on silicon and metals, r²SCAN+rVV10 was off by 0.38 eV on average (70% of their mean size), and too low in 16. On the same structures the error was 0.30 eV (55%) in rev-vdW-DF2, 0.28 eV (51%) in RPBE. RPBE has no dispersion term, so can put a state that dispersion binds, as it does a large adsorbed molecule, far too high. The methods' agreement is therefore also counted without it. A value “on a cluster” is a hybrid's on the slab, corrected to the named method on a cluster that is cut from it, and so isn't independent of that hybrid's."], "members": [{"member": "at neighbouring atoms of two dimers in one row (Ge–PH₂ and Ge–H)", "note": "Its own record lists a doubt.", "r²SCAN+rVV10": 2.11, "HSE06-D3(BJ)": 2.17, "rev-vdW-DF2": 1.99, "RPBE": 1.98}, {"member": "at neighbouring atoms of two dimers in one row (Si–PH₂ and Si–H)", "r²SCAN+rVV10": 2.38, "HSE06-D3(BJ)": 2.42, "rev-vdW-DF2": 2.3, "RPBE": 2.28}], "agreement": {"margin": 0.03, "all methods but RPBE": {"on_each_member's_sign": {"agree": 2, "disagree": 0}, "on_each_pair's_order": {"agree": 1, "disagree": 0}}, "all methods": {"on_each_member's_sign": {"agree": 2, "disagree": 0}, "on_each_pair's_order": {"agree": 1, "disagree": 0}}, "HSE06-D3(BJ) against r²SCAN+rVV10": {"on_each_member's_sign": {"agree": 2, "disagree": 0}, "on_each_pair's_order": {"agree": 1, "disagree": 0}, "mean_difference": 0.05, "mean_absolute_difference_as_percent_of_the_mean_size": 2.2, "mean_absolute_difference_in_changes_between_members_as_percent_of_their_mean_size": 7.4}, "rev-vdW-DF2 against r²SCAN+rVV10": {"on_each_member's_sign": {"agree": 2, "disagree": 0}, "on_each_pair's_order": {"agree": 1, "disagree": 0}, "mean_difference": -0.1, "mean_absolute_difference_as_percent_of_the_mean_size": 4.5, "mean_absolute_difference_in_changes_between_members_as_percent_of_their_mean_size": 14.8}, "RPBE against r²SCAN+rVV10": {"on_each_member's_sign": {"agree": 2, "disagree": 0}, "on_each_pair's_order": {"agree": 1, "disagree": 0}, "mean_difference": -0.115, "mean_absolute_difference_as_percent_of_the_mean_size": 5.1, "mean_absolute_difference_in_changes_between_members_as_percent_of_their_mean_size": 11.1}}}, {"quantity": "the reaction energy, in eV", "methods_and_checks": ["Plane-wave PAW DFT on slabs in the DFT code, with no zero-point terms. A learned potential proposed the structures, r²SCAN+rVV10 converged them, and any other method is a single point on those. This sort of step hasn't been checked against measurements. Where 17 of our saddles' energies from the gas were set against experiments, mostly for small molecules on silicon and metals, r²SCAN+rVV10 was off by 0.38 eV on average (70% of their mean size), and too low in 16. On the same structures the error was 0.30 eV (55%) in rev-vdW-DF2, 0.28 eV (51%) in RPBE. RPBE has no dispersion term, so can put a state that dispersion binds, as it does a large adsorbed molecule, far too high. The methods' agreement is therefore also counted without it. A value “on a cluster” is a hybrid's on the slab, corrected to the named method on a cluster that is cut from it, and so isn't independent of that hybrid's."], "members": [{"member": "at neighbouring atoms of two dimers in one row (Ge–PH₂ and Ge–H)", "note": "Its own record lists a doubt.", "r²SCAN+rVV10": 1.4, "CCSD(T) on a cluster": 1.46, "HSE06-D3(BJ)": 1.47, "rev-vdW-DF2": 1.16, "RPBE": 1.11, "ωB97M-V on a cluster": 1.54}, {"member": "at neighbouring atoms of two dimers in one row (Si–PH₂ and Si–H)", "r²SCAN+rVV10": 1.53, "HSE06-D3(BJ)": 1.59, "rev-vdW-DF2": 1.35, "RPBE": 1.27}], "agreement": {"margin": 0.03, "all methods but CCSD(T) on a cluster and RPBE and ωB97M-V on a cluster": {"on_each_member's_sign": {"agree": 2, "disagree": 0}, "on_each_pair's_order": {"agree": 1, "disagree": 0}}, "all methods": {"on_each_member's_sign": {"agree": 2, "disagree": 0}, "on_each_pair's_order": {"agree": 1, "disagree": 0}}, "HSE06-D3(BJ) against r²SCAN+rVV10": {"on_each_member's_sign": {"agree": 2, "disagree": 0}, "on_each_pair's_order": {"agree": 1, "disagree": 0}, "mean_difference": 0.065, "mean_absolute_difference_as_percent_of_the_mean_size": 4.4, "mean_absolute_difference_in_changes_between_members_as_percent_of_their_mean_size": 7.7}, "rev-vdW-DF2 against r²SCAN+rVV10": {"on_each_member's_sign": {"agree": 2, "disagree": 0}, "on_each_pair's_order": {"agree": 1, "disagree": 0}, "mean_difference": -0.21, "mean_absolute_difference_as_percent_of_the_mean_size": 14.3, "mean_absolute_difference_in_changes_between_members_as_percent_of_their_mean_size": 46.2}, "RPBE against r²SCAN+rVV10": {"on_each_member's_sign": {"agree": 2, "disagree": 0}, "on_each_pair's_order": {"agree": 1, "disagree": 0}, "mean_difference": -0.275, "mean_absolute_difference_as_percent_of_the_mean_size": 18.8, "mean_absolute_difference_in_changes_between_members_as_percent_of_their_mean_size": 23.1}}}]}